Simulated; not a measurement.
{"formula": "Ca2Zn5Al", "space_group": "Cmcm", "property": "electric field gradients and quadrupole couplings", "method": {"name": "r²SCAN", "program": "dft", "known_error": "In our tests on 74 crystals, 83 quadrupole couplings of various elements lay typically 10% from the measured ones, and within 25% four times in five, though small ones can be far off."}, "notes": ["The gradients are for atoms at rest. Vzz is the tensor's principal value of largest size. A coupling is the size of eQVzz/h, for the isotope's tabulated quadrupole moment Q (Stone, IAEA, INDC(NDS)-0833, 2021). A site's number counts its element's sites in the structure's order."], "caution": "Some of these results are doubtful; see the notes after them.", "structure": {"cell": {"a": 4.382, "b": 15.987, "c": 9.033}, "sites": [["Ca", "4a", 0, 0, 0], ["Ca", "4c", 0, 0.2039, 0.25], ["Zn", "4c", 0, 0.3992, 0.25], ["Zn", "8f", 0, 0.1843, 0.6095], ["Zn", "8f", 0, 0.3475, 0.518], ["Al", "4c", 0, 0.5598, 0.25]], "relaxed_in": "r²SCAN", "starting_structure": "a calculated one from the Alexandria database"}, "values": {"sites": {"Ca1": {"Vzz_1e21_V_per_m2": -1.92, "asymmetry": 0.28, "isotope": "43Ca", "quadrupole_coupling_size_MHz": 1.9, "highest_NQR_line_MHz": 0.403}, "Ca2": {"Vzz_1e21_V_per_m2": 0.72, "asymmetry": 0.9, "isotope": "43Ca", "quadrupole_coupling_size_MHz": 0.711, "highest_NQR_line_MHz": 0.139}, "Zn1": {"Vzz_1e21_V_per_m2": 3.02, "asymmetry": 0.03, "isotope": "67Zn", "quadrupole_coupling_size_MHz": 8.91, "highest_NQR_line_MHz": 2.67}, "Zn2": {"Vzz_1e21_V_per_m2": 3.39, "asymmetry": 0.61, "isotope": "67Zn", "quadrupole_coupling_size_MHz": 10.0, "highest_NQR_line_MHz": 2.82}, "Zn3": {"Vzz_1e21_V_per_m2": 3.91, "asymmetry": 0.41, "isotope": "67Zn", "quadrupole_coupling_size_MHz": 11.5, "highest_NQR_line_MHz": 3.35}, "Al": {"Vzz_1e21_V_per_m2": 1.86, "asymmetry": 0.21, "Vzz_axis": "along a", "isotope": "27Al", "quadrupole_coupling_size_MHz": 6.59, "highest_NQR_line_MHz": 1.96}}}, "ground_state": {"method": "r²SCAN", "program": "dft", "energy_above_hull_meV_per_atom": 52, "magnetic_order": "none"}, "notes_on_the_results": {"notes": ["By Löwdin's projections, Al's p orbital along the axis of Vzz holds 0.94 electrons, and the two across it 1.06 each on average. These counts move charge from anions to cations, so they compare only between sites with like neighbours, and to about 0.03 electron. In our tests an imbalance of under 0.2 electron followed the gradient poorly.", "At Ca1, Ca2, Zn1, Zn2 and Zn3, a coarser mesh of k-points may change the gradient by up to a quarter, or by 0.04 × 10²¹ V/m² where it is small.", "Where the asymmetry is near 1, Vzz's sign and axis say little."]}, "run_times": {"this_property": ["r²SCAN single point with electric field gradients, 2 runs (16 atoms): 21 s (600 k-points) and 22 s (288 k-points) on 16 vCPUs (AMD EPYC).", "r²SCAN single point (16 atoms, 270 k-points): 22 s on 16 vCPUs (AMD EPYC).", "Together these used 17 vCPU-minutes."]}}